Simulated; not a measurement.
{"title": "The residual resistivity of RuAl (CsCl type) with Rh on sites of Ru, 6.1 for each 100 of all its sites, which is 12% of its Ru sites", "composition, at.%": {"Ru": 43.9, "Al": 50.0, "Rh": 6.1}, "the perfect crystal": "RuAl (CsCl type), Pm-3m (221)", "series": ["The residual resistivity of RuAl (CsCl type) with Rh on sites of Ru", "The residual resistivity of RuAl (CsCl type) with defects, about 6 for each 100 of all the crystal's sites", "The residual resistivity of aluminides with Rh on sites of the other element, about 6 for each 100 of all the crystal's sites"], "method": "The Kubo–Greenwood formula, summed by our own script on the levels and velocities of plane-wave PAW DFT in VASP 6.6.1, in r²SCAN, PBEsol and LDA, all on structures that PBEsol relaxed at 400 eV on 2×2×2 k-points. Each method has one self-consistent run on each cell, on 8 other inequivalent k-points, at 400 eV, with a Gaussian smearing of 0.1 eV and the PBE PAW datasets Al, Ru and Rh. The runs have no spin, and no moments were tried. A periodic cell conducts perfectly by itself, so each one's conductivity, as a mean over directions, was summed with an added scattering rate η of 0.1 to 0.5 eV (a Lorentzian's half width), and fitted to 1/(ρ + aη) + cη. The result is the cells' mean ρ, and the extrapolation is our own. The atoms are at rest, so it leaves out phonons, as well as grain boundaries, surfaces, spin–orbit coupling and localisation beyond the cell.", "structures found by": "Three supercells of different shapes each had 106 Ru and 106 Al sites. In each, 13 random Ru atoms were replaced by Rh. Each cell was shaken and relaxed on the learned potential PET-MAD, and PBEsol then relaxed its atoms and its cell. The disorder is frozen in, and wasn't annealed. We didn't calculate whether the crystal would hold so much, or would hold it in this form, so a real film may instead have other defects, clusters or a second phase.", "our tests": "We compared about 680 of our results with about 3 defects for each 100 sites, in PBEsol, with the dilute limit by another method and program, which they needn't match exactly. In hosts with ample carriers, about 530 defects with no spin gave a median of 0.99 times that limit, with four fifths between 0.78 and 1.22 times, and all between 0.3 and 2.5. Another 70 weak scatterers, whose limit is under 5 µΩ·cm, gave 0.8 to 2.3 times, and 34 that were run with spin 0.2 to 1.9. In semimetals and other hosts with few carriers, 46 gave 0.1 to 3.3 times. That leaves out the cases that we call unresolved and ten whose guests lay in another place, and no larger amount was compared. The functionals share these errors, so their spread is no bound on them.", "lab check": "This method narrowly passed its lab check on crystals. r²SCAN (or PBEsol, for three with moments) was off by a factor of 1.32 on average, where our limit for passing is 1.35, against the measured residual resistivities of 21 crystals with 2 to 26% of vacancies or solutes. It gave 0.6 to 1.3 times the measured value, but 3.5 times for one nitride whose perfect crystal is unstable. It put in the right order all ten pairs that differ only in amount, and whose measured values differ by over 20%. None had interstitials or exchanged atoms, and none was of NiAl, TiN, Ru, Mo, Rh or Ir.", "results": {"r²SCAN": {"the residual resistivity, in µΩ·cm": 4.2, "the same from each cell alone, µΩ·cm": [4.2, 3.8, 4.7], "the same from η of 0.2 to 0.6 eV, µΩ·cm": 4.7, "the same for the perfect crystal, which should give zero, µΩ·cm": 0.2, "states at the Fermi level, per eV and atom": 0.71, "the perfect crystal's states there": 0.78}, "PBEsol": {"the residual resistivity, in µΩ·cm": 4.2, "the same from each cell alone, µΩ·cm": [4.2, 3.8, 4.6], "the same from η of 0.2 to 0.6 eV, µΩ·cm": 4.8, "the same for the perfect crystal, which should give zero, µΩ·cm": 0.2, "states at the Fermi level, per eV and atom": 0.75, "the perfect crystal's states there": 0.81}, "LDA": {"the residual resistivity, in µΩ·cm": 4.2, "the same from each cell alone, µΩ·cm": [4.2, 3.8, 4.6], "the same from η of 0.2 to 0.6 eV, µΩ·cm": 4.8, "the same for the perfect crystal, which should give zero, µΩ·cm": 0.2, "states at the Fermi level, per eV and atom": 0.74, "the perfect crystal's states there": 0.81}}, "the methods' range, as % of their mean": 0, "the resistivity over the number of defects for each 100 of all the sites, µΩ·cm": {"r²SCAN": 0.68, "PBEsol": 0.68, "LDA": 0.68}, "the relaxed cells, in PBEsol": {"density, g/cm³": 8.07, "the perfect crystal's density, g/cm³": 8.06, "swelling over the perfect crystal with as many sites, % by volume (unsure by 0.5 points or more)": 0.0, "the largest principal strain of any cell against the perfect crystal, at equal volumes, % (unsure by up to 2 points)": 0.1, "rms move of the atoms from their sites, Å": 0.01, "shortest and typical distance from an atom of the first element to the nearest of the second, Å": {"Rh–Rh": [2.95, 3.79], "Rh–Ru": [2.96, 2.97], "Rh–Al": [2.57, 2.58], "Ru–Ru": [2.96, 2.97], "Ru–Al": [2.56, 2.57], "Al–Al": [2.93, 2.96]}}, "the first cell": {"vectors, Å": [[-0.004, -11.9, 5.954], [2.973, -5.952, -11.915], [14.885, 2.982, 2.98]], "atoms, Å": [["Al", 4.46, -10.42, -7.45], ["Al", 4.45, -16.37, -4.47], ["Al", 4.46, -13.38, -4.47], ["Al", 4.46, -13.38, -1.5], ["Al", 4.46, -10.41, -4.47], ["Al", 4.47, -10.42, -1.49], ["Al", 4.46, -10.42, 1.49], ["Al", 4.46, -10.42, 4.47], ["Al", 4.45, -7.44, -7.45], ["Al", 4.46, -7.44, -4.46], ["Al", 4.48, -7.44, -1.5], ["Al", 4.46, -7.43, 1.5], ["Al", 4.46, -7.42, 4.47], ["Al", 4.45, -4.46, -7.46], ["Al", 4.45, -4.46, -4.45], ["Al", 4.48, -4.45, -1.5], ["Al", 4.47, -4.46, 1.49], ["Al", 7.44, -10.41, -7.45], ["Al", 4.45, -13.38, 1.49], ["Al", 4.46, -1.49, -1.49], ["Al", 4.46, -1.49, 1.49], ["Al", 7.44, -16.36, -4.46], ["Al", 7.44, -13.39, -4.47], ["Al", 7.44, -13.39, -1.49], ["Al", 7.43, -10.4, -4.48], ["Al", 7.43, -10.41, -1.48], ["Al", 7.43, -10.41, 1.47], ["Al", 7.44, -10.41, 4.48], ["Al", 7.44, -7.44, -7.45], ["Al", 7.45, -7.44, -4.46], ["Al", 7.43, -7.44, -1.49], ["Al", 7.44, -7.43, 1.48], ["Al", 7.44, -7.43, 4.47], ["Al", 10.42, -13.39, -4.48], ["Al", 7.46, -4.46, -7.46], ["Al", 7.45, -4.46, -4.46], ["Al", 7.43, -4.46, -1.49], ["Al", 7.44, -4.46, 1.48], ["Al", 10.42, -10.41, -7.45], ["Al", 7.43, -13.38, 1.47], ["Al", 7.43, -1.49, -1.48], ["Al", 7.44, -1.49, 1.48], ["Al", 10.42, -7.43, -7.45], ["Al", 7.44, -10.4, 7.44], ["Al", 10.42, -13.4, -1.48], ["Al", 10.42, -10.4, -4.47], ["Al", 10.42, -10.4, -1.48], ["Al", 10.41, -10.4, 1.48], ["Al", 10.42, -10.4, 4.47], ["Al", 10.41, -7.44, -4.47], ["Al", 10.41, -7.44, -1.49], ["Al", 10.41, -7.44, 1.49], ["Al", 10.42, -7.44, 4.46], ["Al", 13.38, -13.38, -4.47], ["Al", 10.41, -4.46, -7.45], ["Al", 10.42, -4.46, -4.47], ["Al", 10.42, -4.46, -1.49], ["Al", 10.41, -4.46, 1.49], ["Al", 10.42, -4.46, 4.46], ["Al", 10.42, -1.49, -4.48], ["Al", 10.43, -1.48, -1.48], ["Al", 10.42, -1.48, 1.49], ["Al", 13.4, -7.43, -7.45], ["Al", 10.41, 1.49, 1.48], ["Al", 13.38, -13.38, -1.49], ["Al", 13.39, -10.41, -4.46], ["Al", 13.39, -10.41, -1.49], ["Al", 13.39, -10.41, 1.49], ["Al", 13.38, -10.41, 4.47], ["Al", 13.39, -7.43, -4.47], ["Al", 13.39, -7.43, -1.49], ["Al", 13.39, -7.43, 1.49], ["Al", 13.38, -7.43, 4.47], ["Al", 13.4, -7.43, 7.45], ["Al", 13.39, -4.47, -7.44], ["Al", 13.39, -4.46, -4.47], ["Al", 13.39, -4.46, -1.49], ["Al", 13.4, -4.46, 1.5], ["Al", 13.39, -4.45, 4.46], ["Al", 16.36, -10.41, -4.46], ["Al", 13.39, -1.48, -4.46], ["Al", 13.39, -1.48, -1.49], ["Al", 13.39, -1.49, 1.49], ["Al", 13.39, -1.49, 4.47], ["Al", 13.4, 1.5, 1.48], ["Al", 16.37, -4.46, -7.44], ["Al", 16.37, -13.38, -1.49], ["Al", 16.37, -10.41, -1.5], ["Al", 16.37, -10.41, 1.49], ["Al", 1.49, -13.39, 1.49], ["Al", 16.37, -7.43, -4.47], ["Al", 16.37, -7.43, -1.49], ["Al", 1.48, -10.41, -1.49], ["Al", 1.49, -10.42, 1.49], ["Al", 1.48, -10.43, 4.47], ["Al", 16.37, -4.46, -4.46], ["Al", 16.37, -4.45, -1.49], ["Al", 1.47, -7.44, -1.5], ["Al", 1.48, -7.43, 1.5], ["Al", 4.46, -13.38, -7.45], ["Al", 16.37, -1.48, -4.46], ["Al", 1.49, -4.46, -4.47], ["Al", 1.48, -4.46, -1.5], ["Al", 1.49, -4.47, 1.5], ["Al", 1.49, -1.48, -1.49], ["Al", 4.47, -7.44, -10.42], ["Ru", 17.85, -8.92, -5.96], ["Ru", 14.88, 2.97, 2.98], ["Ru", 2.97, -14.88, -5.96], ["Ru", 2.97, -14.88, -2.99], ["Ru", 2.97, -11.9, -5.96], ["Ru", 2.96, -11.9, -2.98], ["Ru", 2.97, -11.9, -0.01], ["Ru", 2.97, -11.9, 2.98], ["Ru", 2.97, -8.93, -8.93], ["Ru", 2.97, -8.93, -5.96], ["Ru", 2.97, -8.92, -2.98], ["Ru", 2.98, -8.92, 2.98], ["Ru", 2.96, -5.96, -8.94], ["Ru", 2.98, -5.95, -5.96], ["Ru", 2.97, -5.96, -2.98], ["Ru", 2.98, -5.95, 2.98], ["Ru", 2.98, -2.97, -5.96], ["Ru", 2.97, -2.98, -2.97], ["Ru", 2.97, -2.98, 0.0], ["Ru", 2.98, 0.0, 0.01], ["Ru", 5.94, -14.88, -2.98], ["Ru", 5.95, -11.9, -5.95], ["Ru", 5.95, -11.9, -2.99], ["Ru", 5.94, -11.9, -0.01], ["Ru", 5.96, -11.9, 2.98], ["Ru", 5.95, -8.93, -8.94], ["Ru", 5.95, -8.92, -5.96], ["Ru", 5.95, -8.93, -2.98], ["Ru", 5.94, -8.92, 0.0], ["Ru", 5.94, -8.92, 5.96], ["Ru", 5.95, -5.95, -8.93], ["Ru", 5.95, -5.94, -2.99], ["Ru", 5.94, -5.95, 0.0], ["Ru", 5.96, -5.94, 2.98], ["Ru", 5.96, -2.97, -2.99], ["Ru", 5.95, -2.97, 0.01], ["Ru", 5.96, -2.97, 2.98], ["Ru", 5.95, 0.01, 0.01], ["Ru", 8.93, -14.87, -2.99], ["Ru", 8.93, -11.9, -5.96], ["Ru", 8.93, -11.9, -0.01], ["Ru", 8.93, -8.92, -5.96], ["Ru", 8.93, -8.93, -2.98], ["Ru", 8.92, -8.92, 0.0], ["Ru", 8.92, -8.93, 2.98], ["Ru", 8.93, -8.92, 5.95], ["Ru", 8.93, -5.96, -8.94], ["Ru", 8.92, -5.95, -5.96], ["Ru", 8.93, -5.95, -2.97], ["Ru", 8.93, -5.95, 0.0], ["Ru", 8.93, -5.95, 2.98], ["Ru", 8.92, -2.98, -5.95], ["Ru", 8.93, -2.97, 0.0], ["Ru", 8.93, -2.97, 2.98], ["Ru", 8.93, 0.0, -0.01], ["Ru", 11.9, -14.87, -2.98], ["Ru", 11.9, -11.89, -5.96], ["Ru", 11.9, -11.9, -2.98], ["Ru", 11.9, -11.89, 0.0], ["Ru", 11.9, -11.9, 2.97], ["Ru", 11.91, -8.92, -5.96], ["Ru", 11.9, -8.92, -2.98], ["Ru", 11.91, -8.92, 0.0], ["Ru", 11.9, -8.92, 2.97], ["Ru", 11.9, -8.91, 5.96], ["Ru", 11.9, -5.95, -8.94], ["Ru", 11.9, -5.95, -5.96], ["Ru", 11.9, -5.95, -2.98], ["Ru", 11.9, -5.95, 0.0], ["Ru", 11.9, -5.94, 2.98], ["Ru", 11.9, -5.94, 5.96], ["Ru", 11.91, -2.98, -5.96], ["Ru", 11.9, -2.97, -2.98], ["Ru", 11.91, -2.98, 0.0], ["Ru", 11.9, -2.97, 2.97], ["Ru", 11.91, 0.0, 0.01], ["Ru", 11.91, 0.01, 2.98], ["Ru", 14.88, -11.9, -2.98], ["Ru", 14.88, -11.9, 0.0], ["Ru", 14.88, -11.89, 2.98], ["Ru", 14.88, -8.93, -5.95], ["Ru", 14.88, -8.91, -2.98], ["Ru", 14.88, -8.93, 0.0], ["Ru", 14.88, -8.92, 5.95], ["Ru", 14.88, -5.95, -5.96], ["Ru", 14.88, -5.95, -2.98], ["Ru", 14.88, -5.95, -0.01], ["Ru", 14.89, -5.95, 2.99], ["Ru", 14.88, -2.97, -5.95], ["Ru", 14.88, -2.97, -2.98], ["Ru", 14.88, -2.96, -0.01], ["Ru", 14.89, -2.96, 2.98], ["Ru", 14.89, 0.01, 0.0], ["Rh", 2.97, -8.92, 0.0], ["Rh", 2.97, -5.95, -0.01], ["Rh", 5.95, -14.88, -5.96], ["Rh", 5.95, -8.93, 2.98], ["Rh", 5.95, -5.95, -5.96], ["Rh", 5.95, -2.99, -5.96], ["Rh", 8.93, -11.89, -2.98], ["Rh", 8.93, -11.9, 2.98], ["Rh", 8.93, -2.96, -2.98], ["Rh", 14.87, -14.88, -2.98], ["Rh", 14.88, -8.92, 2.98], ["Rh", 14.88, -5.94, 5.96], ["Rh", 14.88, 0.0, 2.98]]}, "run_times": ["relaxations with the learned potential PET-MAD, and not DFT, 4 runs (212 atoms): 16 to 30 s each on 4 vCPUs (AMD EPYC, Intel Xeon).", "PBEsol relaxation, in VASP, 4 runs (212 atoms): 563 to 1,080 s each on 32 vCPUs (AMD EPYC, Intel Xeon).", "r²SCAN single point with optical matrix elements, in VASP, 6 runs (212 atoms): 1,900 to 3,392 s each on 32 vCPUs (AMD EPYC).", "PBEsol single point with optical matrix elements, in VASP, 6 runs (212 atoms): 965 to 2,468 s each on 32 vCPUs (AMD EPYC, Intel Xeon).", "LDA single point with optical matrix elements, in VASP, 6 runs (212 atoms): 1,570 to 2,003 s each on 32 vCPUs (AMD EPYC)."]}